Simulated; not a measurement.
{"formula": "C2H8Cl3MnN", "space_group": "P2_1/c", "property": "altermagnetism and spin splitting", "method": {"name": "r²SCAN+rVV10", "program": "dft", "known_error": "Its classing of a given order agreed with a second analysis for all 137 antiferromagnets in our tests, so it is as sure as the calculated order and structure."}, "notes": ["The remaining notes are on the crystal's structure and ground state.", "Without a U, the gap in r²SCAN+rVV10 of a compound with moments on an open d shell can be several times too narrow.", "r²SCAN+rVV10 can choose the wrong magnetic order, or give one to a crystal that really has none."], "caution": "Some of these results are doubtful; see the notes after them.", "values": {"is_altermagnet": false, "largest_spin_moment_within_a_sphere_μB": 4.4, "best_other_order_less_best_altermagnet_meV_per_magnetic_atom": -0.1}, "structure": {"cell": {"a": 8.592, "b": 13.032, "c": 6.342, "beta": 99.45}, "sites": [["N", "4e", 0.2304, 0.0552, 0.179], ["H", "4e", 0.1172, 0.0409, 0.4466], ["H", "4e", 0.1286, 0.0733, 0.0764], ["H", "4e", 0.191, 0.1656, 0.4051], ["H", "4e", 0.2454, 0.523, 0.6721], ["H", "4e", 0.3244, 0.0646, 0.5048], ["H", "4e", 0.3499, 0.1894, 0.1142], ["H", "4e", 0.3669, 0.0843, 0.9387], ["H", "4e", 0.4737, 0.0839, 0.2057], ["Mn", "4e", 0.1968, 0.745, 0.0215], ["C", "4e", 0.2146, 0.0837, 0.4009], ["C", "4e", 0.365, 0.1068, 0.1033], ["Cl", "4e", -0.0052, 0.6684, 0.7193], ["Cl", "4e", 0.1919, 0.6025, 0.2802], ["Cl", "4e", 0.3939, 0.6669, 0.8144]], "relaxed_in": "r²SCAN+rVV10", "starting_structure": "a calculated one from the Materials Project"}, "ground_state": {"method": "r²SCAN+rVV10", "program": "dft", "energy_above_hull_meV_per_atom": 57, "magnetic_order": "antiferromagnetic"}, "notes_on_the_results": {"notes": ["In the calculated order, spins are opposed in all of the Mn–Mn pairs at 3.17 Å. The real crystal's pattern can be another.", "It isn't an altermagnet, since an inversion takes one spin's atoms to the other's, which makes the two spins' bands the same at every k-point. Of the orders that were searched, the best altermagnet lies within 0.5 meV per Mn of it, which is too close to rank. That compares the best order of each sort on the structure and k-points of the search's rougher runs, and so leaves out what each gains by relaxing. The two oppose about the same shares of the near pairs of spins, so a list of orders by those shares may show them as one."]}}